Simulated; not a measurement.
{"formula": "Ca4P6N12S", "space_group": "I-43m", "property": "relaxed structure and formation energy", "method": {"name": "r²SCAN", "program": "dft", "known_error": "On compounds other than oxides and halides in our tests, it missed measured formation enthalpies by 0.06 eV per atom and volumes by 1.6% on average. Its competing phases and elements may have used any of our builds. Put on one zero, their energies agreed within 0.13 meV per atom in nine of ten, but about one magnetic run in fifty ended in another state."}, "notes": ["A learned potential took the relaxation's first steps, and DFT finished it. No distortion of lower symmetry was looked for, except any that an order of spins or orbitals brings, so the crystal may be unstable against one.", "The hull is built from a list of measured and predicted phases of these elements, in the same method. Most of those were relaxed by a learned potential and then loosely by DFT, which in a few left the potential's cell as it was.", "Our list of phases has no other structure of this formula, so none was compared.", "The gap in r²SCAN is typically 20 to 30% too narrow, by our tests."], "values": {"formation_energy_eV_per_atom": -1.165, "energy_above_hull_meV_per_atom": 1, "cohesive_energy_eV_per_atom": 5.04, "band_gap_eV": 4.71, "gap_is_direct": false, "least_direct_gap_eV": 5.08, "density_g_per_cm3": 2.79, "volume_Å3_per_atom": 14.13, "magnetic_order": "none", "dimensions_of_bonding": 3, "is_polar": false, "nearest_neighbours_Å": {"P–N": 1.62, "Ca–N": 2.36, "Ca–S": 2.7}, "neighbours": {"Ca": "6 N (3 at 2.36 and 3 at 2.88 Å) and 1 S at 2.70 Å", "P": "4 N at 1.62 Å", "N": "2 P at 1.62 Å (142° apart) and 2 Ca at 2.36 and 2.88 Å", "S": "4 Ca at 2.70 Å"}, "lowest_mixture_of_other_formulas": [{"formula": "CaP2N4", "space_group": "Ama2", "share_of_atoms": 0.913, "formation_energy_eV_per_atom": -1.043, "structure_is_from": "our own calculations"}, {"formula": "CaS", "space_group": "Fm-3m", "share_of_atoms": 0.087, "formation_energy_eV_per_atom": -2.461, "structure_is_from": "the Materials Project"}], "energy_above_that_mixture_meV_per_atom": 1}, "structure": {"cell": {"a": 8.662}, "sites": [["Ca", "8c", 0.1802, 0.1802, 0.1802], ["P", "12d", 0.25, 0.5, 0], ["N", "24g", 0.1503, 0.1503, 0.4497], ["S", "2a", 0, 0, 0]], "relaxed_in": "r²SCAN", "before_relaxation": {"source": "a guess, made by putting other elements into another crystal's structure, and relaxing or resizing it with learned potentials", "space_group": "I-43m", "cell": {"a": 8.664}, "sites": [["Ca", "8c", 0.1804, 0.1804, 0.1804], ["P", "12d", 0.25, 0.5, 0], ["N", "24g", 0.1502, 0.1502, 0.4502], ["S", "2a", 0, 0, 0]]}}, "notes_on_the_results": {"notes": ["Through its 6 N and 1 S, Ca shares edges with 6 P, and corners with 9 Ca. Through its 4 N, P shares edges with 4 Ca, and corners with 4 P (P–N–P 142°).", "The formation energy is relative to fcc Ca, black P (measured enthalpies usually start from red P or else from white P, which lies higher), N₂ molecules and orthorhombic S₈.", "The relaxed crystal is itself among the listed phases, one built by analogy with a form of Mg₄P₆N₁₂S.", "No moments survive from a start with parallel spins.", "The band gap is indirect, from H to Γ. The least direct gap lies at a point near k = (0.06, 0.05, 0.03). Here k is in the reciprocal axes of the conventional cell."]}, "run_times": {"relaxation_and_ground_state": ["The learned potential PET-MAD, first guess at the structure, which DFT may not use (23 atoms): 7 s on 4 vCPUs (Intel Xeon).", "r²SCAN single point, 2 runs (23 atoms): 14 s (3×3×3 k-mesh, spin-polarised) and 15 s (5×5×5 k-mesh) on 4 vCPUs (AMD EPYC).", "r²SCAN relaxation (23 atoms, 3×3×3 k-mesh, 5 steps): 15 s on 4 vCPUs (AMD EPYC).", "r²SCAN single point with band energies, 3 runs (23 atoms, 3×3×3 k-mesh): from 10 s (bands at 4 k-points) to 20 s (bands at 20 k-points) on 4 vCPUs (AMD EPYC), summing to 43 s.", "Together these used 6.3 vCPU-minutes."]}}